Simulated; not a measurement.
{"formula": "BaCaFeN2", "space_group": "C2/m", "property": "infrared spectrum", "method": {"name": "r²SCAN, from the harmonic vibrations at Γ and the Born charges, with those charges from Berry phases, and with the electronic permittivity in HSE06", "program": "dft", "known_error": "In our tests of r²SCAN on 200 measured infrared and Raman lines of 41 crystals, half of the frequencies were within 1.6% and nine in ten within 7%, soft ones worst, but no intensity was compared with a measurement; none of those tests was on a magnet."}, "notes": ["In our tests HSE06's electronic permittivity was 5% below the measured one in MnO, and 7 to 25% below PBEsol+U's in four oxides.", "By symmetry, the optical modes are 10Ag + 5Bg, seen in Raman spectra alone; and 4Au + 8Bu, seen in infrared spectra alone.", "Only a few kinds of bond are examined in naming a mode's motion, so it may also stretch others.", "The lines are at their harmonic, transverse frequencies. Stability away from Γ wasn't calculated. Intensities are areas, averaged over directions and for a mole of the formula as it's written. A relative one has the largest as 100, and is null where symmetry forbids the line. Brackets give the direction of the field that is absorbed. Only the main shares of the kinetic energy are given.", "The remaining notes are on the crystal's structure and ground state.", "r²SCAN can choose the wrong magnetic order, or give one to a crystal that really has none.", "r²SCAN puts the magnetic metals Cr, Fe and Co too low in energy beside many of their compounds, so this crystal's energy above the hull may be too high."], "caution": "The crystal's structure or ground state is in some doubt; see the notes after the results.", "structure": {"cell": {"a": 12.514, "b": 4.984, "c": 8.276, "beta": 130.36}, "sites": [["Ba", "4i", 0.0765, 0, 0.3562], ["Ca", "4i", 0.3089, 0, 0.1631], ["Fe", "4i", 0.3745, 0, 0.8845], ["N", "4i", 0.1919, 0, 0.784], ["N", "4i", 0.4917, 0, 0.8177]], "relaxed_in": "r²SCAN", "starting_structure": "a calculated one, made by putting other elements into a structure from the Materials Project or the Crystallography Open Database and relaxing it with the learned potential PET-OMat"}, "values": {"infrared_active_lines": 12, "strongest_line_cm-1": 584, "its_intensity_km_per_mol": 1512, "total_intensity_km_per_mol": 3408, "highest_polar_longitudinal_frequency_cm-1": 683, "lines": [{"frequency_cm-1": 76, "symmetry": "Bg", "relative_intensity": null, "raman_active": true, "kinetic_energy": "Ba 79%"}, {"frequency_cm-1": 98, "symmetry": "Ag", "relative_intensity": null, "raman_active": true, "kinetic_energy": "Ba 94%"}, {"frequency_cm-1": 106, "symmetry": "Ag", "relative_intensity": null, "raman_active": true, "kinetic_energy": "Ba 96%"}, {"frequency_cm-1": 113, "symmetry": "Bu (⊥ b)", "relative_intensity": 7, "raman_active": false, "kinetic_energy": "Ba 46%, Fe 27%"}, {"frequency_cm-1": 143, "symmetry": "Bg", "relative_intensity": null, "raman_active": true, "kinetic_energy": "Fe 82%"}, {"frequency_cm-1": 144, "symmetry": "Bu (⊥ b)", "relative_intensity": 11, "raman_active": false, "kinetic_energy": "Ba 44%, Fe 38%"}, {"frequency_cm-1": 149, "symmetry": "Au (∥ b)", "relative_intensity": 0, "raman_active": false, "kinetic_energy": "Ba 42%, Ca 38%"}, {"frequency_cm-1": 166, "symmetry": "Au (∥ b)", "relative_intensity": 15, "raman_active": false, "kinetic_energy": "Fe 59%, Ca 28%"}, {"frequency_cm-1": 169, "symmetry": "Ag", "relative_intensity": null, "raman_active": true, "kinetic_energy": "Ca 45%, Fe 31%, N 17%"}, {"frequency_cm-1": 170, "symmetry": "Bu (⊥ b)", "relative_intensity": 4, "raman_active": false, "kinetic_energy": "Ca 75%, Fe 16%"}, {"frequency_cm-1": 200, "symmetry": "Ag", "relative_intensity": null, "raman_active": true, "kinetic_energy": "Ca 68%, Fe 27%"}, {"frequency_cm-1": 230, "symmetry": "Bg", "relative_intensity": null, "raman_active": true, "kinetic_energy": "Ca 54%, N 34%"}, {"frequency_cm-1": 247, "symmetry": "Ag", "relative_intensity": null, "raman_active": true, "kinetic_energy": "Ca 77%"}, {"frequency_cm-1": 259, "symmetry": "Bg", "relative_intensity": null, "raman_active": true, "kinetic_energy": "N 59%, Ca 40%"}, {"frequency_cm-1": 265, "symmetry": "Bu (⊥ b)", "relative_intensity": 14, "raman_active": false, "kinetic_energy": "Ca 60%, Fe 25%"}, {"frequency_cm-1": 270, "symmetry": "Au (∥ b)", "relative_intensity": 14, "raman_active": false, "kinetic_energy": "N 82%, Ca 18%", "motion": "bends Fe₂N₄ groups"}, {"frequency_cm-1": 282, "symmetry": "Bg", "relative_intensity": null, "raman_active": true, "kinetic_energy": "N 93%", "motion": "turns Fe₂N₄ groups"}, {"frequency_cm-1": 308, "symmetry": "Ag", "relative_intensity": null, "raman_active": true, "kinetic_energy": "Fe 68%, N 30%", "motion": "bends Fe₂N₄ groups"}, {"frequency_cm-1": 331, "symmetry": "Bu (⊥ b)", "relative_intensity": 25, "raman_active": false, "kinetic_energy": "N 85%", "motion": "bends Fe₂N₄ groups"}, {"frequency_cm-1": 345, "symmetry": "Ag", "relative_intensity": null, "raman_active": true, "kinetic_energy": "N 80%, Fe 19%", "motion": "bends Fe₂N₄ groups"}, {"frequency_cm-1": 352, "symmetry": "Au (∥ b)", "relative_intensity": 9, "raman_active": false, "kinetic_energy": "N 90%", "motion": "bends Fe₂N₄ groups"}, {"frequency_cm-1": 467, "symmetry": "Bu (⊥ b)", "relative_intensity": 5, "raman_active": false, "kinetic_energy": "N 87%", "motion": "stretches Fe–N"}, {"frequency_cm-1": 487, "symmetry": "Ag", "relative_intensity": null, "raman_active": true, "kinetic_energy": "N 84%, Fe 15%", "motion": "stretches Fe–N antisymmetrically"}, {"frequency_cm-1": 584, "symmetry": "Bu (⊥ b)", "relative_intensity": 100, "raman_active": false, "kinetic_energy": "N 80%, Fe 20%", "motion": "stretches Fe–N"}, {"frequency_cm-1": 597, "symmetry": "Ag", "relative_intensity": null, "raman_active": true, "kinetic_energy": "N 78%, Fe 22%", "motion": "stretches Fe–N"}, {"frequency_cm-1": 611, "symmetry": "Bu (⊥ b)", "relative_intensity": 22, "raman_active": false, "kinetic_energy": "N 83%, Fe 17%", "motion": "stretches Fe–N"}, {"frequency_cm-1": 612, "symmetry": "Ag", "relative_intensity": null, "raman_active": true, "kinetic_energy": "N 98%", "motion": "stretches Fe–N symmetrically"}]}, "ground_state": {"method": "r²SCAN", "program": "dft", "energy_above_hull_meV_per_atom": 35, "magnetic_order": "antiferromagnetic"}, "notes_on_the_results": {"notes": ["The Born charges, as means over directions and each element's atoms, are 2.58 for Ba, 2.31 for Ca, −0.32 for Fe and −2.28 for N. A line's dipole needn't follow from the mean Born charges, since their principal values run from 1.70 to 2.62 for Ca, from −2.17 to 1.69 for Fe and from −4.51 to −1.25 for N.", "The remaining notes are on the crystal's structure and ground state.", "Without a U, the gap in r²SCAN of a compound with moments on an open d shell can be several times too narrow."]}, "run_times": {"this_property": ["r²SCAN finite-difference Γ-point phonons with their ground state (20 atoms, 60 k-points, spin-polarised): 4.1 min on 16 vCPUs (AMD EPYC).", "r²SCAN single point with Berry-phase polarisation, 21 runs (20 atoms, 160 k-points, spin-polarised): 17 s to 2.3 min each on 16 vCPUs, summing to 31 min.", "HSE06 single point (20 atoms, 24 k-points, spin-polarised): 1.9 min on 16 vCPUs (Intel Xeon).", "HSE06 DFPT permittivity and Born charges with their ground state (20 atoms, 24 k-points, further k-points of its own for the field's response, spin-polarised): 14 min on 32 vCPUs (Intel Xeon).", "Together these used 17 vCPU-hours."]}}